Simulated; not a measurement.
{"formula": "Nb4AuIn", "space_group": "Cmmm", "property": "electric field gradients and quadrupole couplings", "method": {"name": "r²SCAN", "program": "dft", "known_error": "These runs use's own PAW data, which differ from the ground state's."}, "notes": ["The gradients are for atoms at rest. Vzz is the tensor's principal value of largest size. A coupling is the size of eQVzz/h, for the isotope's tabulated quadrupole moment Q (Stone, IAEA, INDC(NDS)-0833, 2021). A site's number counts its element's sites in the structure's order.", "Spin–orbit coupling is left out, which can move the gradients at and beside Au and In. In our tests it moved some heavy elements' by next to nothing, and Bi's in Bi₂Se₃ by over half."], "caution": "Some of these results are doubtful; see the notes after them.", "structure": {"cell": {"a": 3.527, "b": 14.024, "c": 4.454}, "sites": [["Nb", "4i", 0, 0.3316, 0], ["Nb", "4j", 0, 0.1701, 0.5], ["Au", "2a", 0, 0, 0], ["In", "2c", 0.5, 0, 0.5]], "relaxed_in": "r²SCAN", "starting_structure": "a calculated one from the Alexandria database"}, "values": {"sites": {"Nb1": {"Vzz_1e21_V_per_m2": 2.93, "asymmetry": 0.82, "isotope": "93Nb", "quadrupole_coupling_size_MHz": 22.6, "highest_NQR_line_MHz": 3.56}, "Nb2": {"Vzz_1e21_V_per_m2": -3.93, "asymmetry": 0.82, "isotope": "93Nb", "quadrupole_coupling_size_MHz": 30.4, "highest_NQR_line_MHz": 4.78}, "Au": {"Vzz_1e21_V_per_m2": 25.1, "asymmetry": 0.82, "Vzz_axis": "along a", "isotope": "197Au", "quadrupole_coupling_size_MHz": 333, "highest_NQR_line_MHz": 184}, "In": {"Vzz_1e21_V_per_m2": -14.0, "asymmetry": 0.27, "isotope": "115In", "quadrupole_coupling_size_MHz": 261, "highest_NQR_line_MHz": 43.3}}}, "ground_state": {"method": "r²SCAN", "program": "dft", "energy_above_hull_meV_per_atom": 0, "magnetic_order": "none"}, "notes_on_the_results": {"notes": ["By Löwdin's projections in the DFT code, Au's d orbitals hold 9.54 electrons, and dxy + dx²−y² − (dxz + dyz)/2 − dz² is −0.04, with z along the axis of Vzz. These counts move charge from anions to cations, so they compare only between sites with like neighbours, and to about 0.03 electron. A positive imbalance makes Vzz more positive, but uneven p orbitals, which aren't counted, often outweigh it.", "The gradient at Au is less sure than the known error says. Those of linear gold(I) were 11 to 38% too small, and those of square-planar gold(III) up to 1.9 mm/s off, most of all where the measured one is near zero.", "At Nb1, Nb2 and In, a coarser mesh of k-points may change the gradient by up to a quarter, or by 0.04 × 10²¹ V/m² where it is small.", "Where the asymmetry is near 1, Vzz's sign and axis say little."]}, "run_times": {"this_property": ["r²SCAN single point with electric field gradients (6 atoms, 3,456 k-points): 51 s on 4 vCPUs (Intel Xeon).", "r²SCAN single point with electric field gradients on a coarser k-mesh as a check (6 atoms, 1,728 k-points): 42 s on 4 vCPUs (Intel Xeon).", "r²SCAN single point (6 atoms, 900 k-points): 25 s on 4 vCPUs (AMD EPYC).", "Together these used 7.9 vCPU-minutes."]}}